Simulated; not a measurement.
{"formula": "V3O7(OH)", "space_group": "P2_1/m", "property": "electric field gradients and quadrupole couplings", "method": {"name": "r²SCAN+rVV10", "program": "dft", "known_error": "In our tests on 74 crystals, 83 quadrupole couplings of various elements lay typically 10% from the measured ones, and within 25% four times in five, though small ones can be far off."}, "notes": ["The gradients are for atoms at rest. Vzz is the tensor's principal value of largest size. A coupling is the size of eQVzz/h, for the isotope's tabulated quadrupole moment Q (Stone, IAEA, INDC(NDS)-0833, 2021). A site's number counts its element's sites in the structure's order.", "Our tests had no ²H. Where water or a CH₃, NH₃ or NH₄ group turns, a measured coupling is an average, and can be far smaller.", "The remaining notes are on the crystal's structure and ground state.", "In our tests on thirteen oxides of pentavalent V, the gap in r²SCAN was from 13% narrower than the measured one to 30% wider, and more often wider."], "caution": "Some of these results are doubtful; see the notes after them.", "values": {"sites": {"V1": {"Vzz_1e21_V_per_m2": 2.8, "asymmetry": 0.43, "Vzz_axis": "at 65° to its shortest bond (to O)", "isotope": "51V", "quadrupole_coupling_size_MHz": 3.52, "highest_NQR_line_MHz": 0.741}, "V2": {"Vzz_1e21_V_per_m2": -5.96, "asymmetry": 0.97, "isotope": "51V", "quadrupole_coupling_size_MHz": 7.5, "highest_NQR_line_MHz": 1.44}, "V3": {"Vzz_1e21_V_per_m2": 0.49, "asymmetry": 0.39, "Vzz_axis": "at 47° to its shortest bond (to O)", "isotope": "51V", "quadrupole_coupling_size_MHz": 0.621, "highest_NQR_line_MHz": 0.131}, "O1": {"Vzz_1e21_V_per_m2": 9.71, "asymmetry": 0.36, "isotope": "17O", "quadrupole_coupling_size_MHz": 6.01, "highest_NQR_line_MHz": 1.76}, "O2": {"Vzz_1e21_V_per_m2": -2.11, "asymmetry": 0.55, "isotope": "17O", "quadrupole_coupling_size_MHz": 1.31, "highest_NQR_line_MHz": 0.373}, "O3": {"Vzz_1e21_V_per_m2": -1.91, "asymmetry": 0.28, "isotope": "17O", "quadrupole_coupling_size_MHz": 1.18, "highest_NQR_line_MHz": 0.35}, "O4": {"Vzz_1e21_V_per_m2": -3.24, "asymmetry": 0.33, "isotope": "17O", "quadrupole_coupling_size_MHz": 2.01, "highest_NQR_line_MHz": 0.59}, "O5": {"Vzz_1e21_V_per_m2": -2.88, "asymmetry": 0.32, "isotope": "17O", "quadrupole_coupling_size_MHz": 1.78, "highest_NQR_line_MHz": 0.525}, "O6": {"Vzz_1e21_V_per_m2": -5.44, "asymmetry": 0.66, "isotope": "17O", "quadrupole_coupling_size_MHz": 3.37, "highest_NQR_line_MHz": 0.942}, "O7": {"Vzz_1e21_V_per_m2": -4.78, "asymmetry": 0.83, "isotope": "17O", "quadrupole_coupling_size_MHz": 2.96, "highest_NQR_line_MHz": 0.804}, "O8": {"Vzz_1e21_V_per_m2": 4.6, "asymmetry": 0.76, "isotope": "17O", "quadrupole_coupling_size_MHz": 2.85, "highest_NQR_line_MHz": 0.783}, "H": {"Vzz_1e21_V_per_m2": 4.02, "asymmetry": 0.05, "isotope": "2H", "quadrupole_coupling_size_MHz": 0.278, "highest_NQR_line_MHz": 0.212}}}, "structure": {"cell": {"a": 6.379, "b": 3.558, "c": 11.952, "beta": 104.4}, "sites": [["V", "2e", 0.1499, 0.25, 0.4197], ["V", "2e", 0.2589, 0.25, 0.6851], ["V", "2e", 0.3003, 0.25, 0.9634], ["O", "2e", 0.0938, 0.25, 0.8279], ["O", "2e", 0.171, 0.25, 0.0589], ["O", "2e", 0.279, 0.25, 0.3238], ["O", "2e", 0.3498, 0.25, 0.5578], ["O", "2e", 0.4709, 0.25, 0.789], ["O", "2e", 0.6133, 0.25, 0.0435], ["O", "2e", 0.8383, 0.25, 0.3252], ["O", "2e", 0.9314, 0.25, 0.5701], ["H", "2e", 0.9397, 0.25, 0.8237]], "relaxed_in": "r²SCAN+rVV10", "starting_structure": "a calculated one from the Open Quantum Materials Database"}, "ground_state": {"method": "r²SCAN+rVV10", "program": "dft", "energy_above_hull_meV_per_atom": 27, "magnetic_order": "none"}, "notes_on_the_results": {"notes": ["By Löwdin's projections, V1's d orbitals hold 3.22 electrons, and dxy + dx²−y² − (dxz + dyz)/2 − dz² is +0.12, with z along the axis of Vzz; V2's d orbitals hold 3.21 electrons, and dxy + dx²−y² − (dxz + dyz)/2 − dz² is −0.30, with z along the axis of Vzz; V3's d orbitals hold 3.20 electrons, and dxy + dx²−y² − (dxz + dyz)/2 − dz² is −0.08, with z along the axis of Vzz. These counts move charge from anions to cations, so they compare only between sites with like neighbours, and to about 0.03 electron. A positive imbalance makes Vzz more positive, but uneven p orbitals, which aren't counted, often outweigh it.", "Where the asymmetry is near 1, Vzz's sign and axis say little."]}, "run_times": {"this_property": ["r²SCAN+rVV10 single point with electric field gradients (24 atoms, 144 k-points): 19 s on 16 vCPUs (Intel Xeon).", "r²SCAN+rVV10 single point (24 atoms, 144 k-points): 10 s on 16 vCPUs (AMD EPYC).", "Together these used 7.7 vCPU-minutes."]}}